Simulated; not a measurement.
{"film": "NiAl", "face": "NiAl(110)", "precursor": "Ni(dmap)2", "co_reactants": ["AlI3", "H2"], "abbreviations": {"Hdmap": "1-dimethylamino-2-propanol, C5H13NO", "dmap": "1-dimethylamino-2-propoxide, C5H12NO"}, "about": "A calculated cycle of thermal atomic layer deposition (ALD), in growth on one face of the film itself, so it says nothing of nucleation on another material. Its values are calculated, and use a measurement only where they say so. The precursor and the process may never have been tried, and volatility wasn't calculated. * marks an adsorbed species, (g) a gas and (s) a solid. Formulas show which atoms are joined, and no multiple bonds.", "caveat": "In rev-vdW-DF2's tests of this slab with Cl, CO and an adatom, a finer k-mesh than the energies' moved an energy of adsorption by up to 0.02 eV (1.2%), a wider cell (where the site was the same) by 0.01 eV (1.1%), and more held layers by 0.04 eV (2.9%), where the percentages are of those energies' mean size.", "series": ["Thermal ALD on NiAl(110) with AlI3 and then H2, in which the metal's precursor changes", "Thermal ALD on NiAl(110) from Ni(dmap)2, in which the co-reactant changes", "Thermal ALD from Ni(dmap)2 and AlI3 and then H2, in which the film or its face changes"], "conditions": "Ni(dmap)2 at 10 Pa for 2 s, then AlI3 at 100 Pa for 10 s, then H2 at 100 Pa for 10 s, each followed by 5 s in vacuum. Single AlI3 units are in equilibrium with larger molecules, which are taken to land as such units with no barrier.", "method": {"slab": "The slab was cut from the crystal at rev-vdW-DF2's lattice (a = 2.881 Å), and is 6.2 Å thick, with its lowest 50% of atoms held and Al and Ni outermost. In rev-vdW-DF2 it had the lowest surface energy of 8 endings of 5 low-index faces that aren't polar, each in its smallest cell, at chemical potentials midway between those of the film's equilibria with its two neighbouring solids.", "dft": "Plane-wave PAW DFT in our DFT code. Each adsorbed fragment and each step was calculated alone on a slab about 11 to 14 Å wide. Learned potentials proposed poses and paths, and rev-vdW-DF2 gave the structures and the adsorbates' harmonic vibrations. r²SCAN+rVV10, optB88-vdW and RPBE are single points on those. optB88-vdW is close kin to rev-vdW-DF2, so their agreement shows little. RPBE has no dispersion, and can leave a molecule unbound on those structures, which acts as a false barrier to its landing, so its kinetics means little for bulky precursors.", "network": "The steps were listed by rule: the loss of each ligand, the scissions of small fragments, chosen transfers of H and of ligands, and the ways to volatile products. A step outside that list may be faster. A metal complex or silane that any of our cycles doses is taken only in the pose in which it lands, even where a step makes it on the face. Some have a form that is lower by 0.2 to about 2 eV, so such a step can be far too slow. A larger ligand breaks down only by the one or two routes that a rough search with the learned potential PET-MAD found easiest, and takes H in one order. That choice matters: for one Ru precursor, adding other cycles' carbon fragments cut the growth 7 to 600 times, and the precursor's own deposition thousands of times. The co-reactant by itself runs on all this cycle's steps, which depend on the precursor's ligands, so its own deposit, and whether growth counts as self-limited, can differ greatly between cycles on one face.", "rates": "Harmonic transition-state theory, on the adsorbates' own modes less a saddle's lowest, with those under 50 cm⁻¹ raised to that, and ideal gases with their full entropy. There's no tunnelling, and equivalent paths count once. Diffusion and a molecule's landing in its adsorbed state are assumed to have no barrier. An atom joins or leaves a solid, with no barrier, as a bare adatom. On a flat face a lone one usually lies well above the solid, so the last ligand may leave more easily at a real step or island. A metal atom can also do so with one of the face's O, as at a kink, and in a further run with one halogen. Either can give etching, which may or may not be real. Where DFT's layers of a compound film's own elements, or of Al or Zn, gather into islands, atoms also pass straight between those and the solids, which can speed etching as well as growth, though a step's values are a lone adatom's. Other atoms first have to leave theirs.", "simulation": "Our own mean-field rate equations, with 15 sites a nm² and nothing fitted to measurements, ran from the clean face for up to 100 cycles. Residues can go on building up for thousands, so even a growth that isn't marked as still changing may later fall, or stop. By-products never return, one with a metal, Si or B but no C or H leaves no faster than its vapour pressure in that functional allows (where it isn't also a reactant, and the calculated solids and 100 Pa of O2 can make it up; RPBE's is often many powers of ten above the others', and can give false etching), and the face keeps its structure. In a cycle, residues stay on top and block the face, and a solid that their chemical potentials favour is only noted. The precursor was also run by itself, on the steps that all its cycles on this face share, and once more with its metal's carbides, nitrides, oxides and phosphides free to grow and one atomic layer of the film within reach. Any carbon of its own can also become graphite, with no barrier, in a third such run, and in no other. In those three its own O, and its N except on a nitride, are crowded as its other fragments are. No other solid has a surface of its own, so the model can miss the growth of an oxide that ends a real window. The cycles ended sooner only where they repeated exactly, or were very slow to integrate. Any others are marked as still changing if their deposit varied by over 5% plus 0.005 atoms a nm² in the last 30, unless they swing. A swing's mean can depend on the time steps. The metal and each calculated compound of the film's two elements can grow, with no barrier to nucleation or to mixing, though a bare metal atom reaches a compound only through its pure solid, and one atomic layer of the earlier film can react in each cycle, or in the whole of a reactant's run by itself. Many windows rest on that depth. Bare foreign adatoms that are under 1e-20 a site name no solid, unless the face also holds islands of them, or bare carbon chains.", "crowding": "A fragment's binding weakens as in DFT's layers of it, or of one with the same two or more atoms other than H, and steeply beyond the densest, which a small cell can make too sharp for a large ligand. Any other, and NH3, is raised by the layer's spreading pressure times its van der Waals footprint, and if it's volatile by at most its binding. Any attraction in DFT's layers is left out, unless single atoms gather into islands. A gas with a calculated vapour pressure counts as volatile above 1e-4 Pa, a sharp switch that can itself start or stop the growth. Only this cycle's own layers lend their curves, so another cycle on this face may crowd the same fragment differently. A molecule that may lie on top of the layer takes almost no room, so one that evaporates slowly can pile up past a layer. A metal complex's saddle is raised as its reactants are, and any other by the mean of its two sides. There are no hydrogen bonds between unlike species, so NH3 and H2O are hindered too much. In 5678 of our rev-vdW-DF2 calculations of a fragment or a saddle in a layer of another, made after this rule was chosen, the mean rise was 0.52 eV, and 0.80 eV by this rule, whose mean error was 0.50 eV (77% of the rises' mean size). 40% of those layers were of O, CO, Cl or F, and 75% on pure metals. A full layer can jam, since a step's products need their whole size in it, which can give a false lack of growth. Growth can be very sensitive to those sizes: making one residue 7% smaller cut one cycle's a hundredfold, and giving fragments that differ only in H their own sizes, in place of one, moved some onsets by over 200 K, in several functionals alike. The model also assumes that H crowds only H, that bare metal atoms crowd only each other, that a co-reactant's own O, N, halogen, Si, B, Al or Zn species crowd only each other (but for O beside a halide or oxide precursor), and that all the rest crowd each other. In DFT's layers those groups do crowd each other. The assumption stands in for a real layer's defects and for reactions on top of it, so the groups' amounts can add up to more than a real face holds. One further run has a single group. Where a layer was calculated in two cells, and its lone fragment binds more strongly in the wider one than in the narrower, that gain is left out, as is any smaller repulsion."}, "checks_against_measurements": ["This model missed our pass mark against published processes (70% of each outcome right, and temperatures within 50 K, better than guessing their median and 75% in order). So did an earlier version, whose cases guided its changes. It ran at its own doses, on flat faces, and is fitted to no case, but wasn't built blind to any. Growth counted, self-limited or not, at any temperature that the paper tried, unless one foreign solid stayed favoured. The figures are rev-vdW-DF2's. Its new cases are too few for a pass. Of 6 processes that grew the metal, it grew it in 3, but all of those are just old cases with one more dose. In 6 that grew an oxide or a nitride, it grew no metal, but nothing else either. For 7 precursors, its temperatures of decomposition were a mean 219 K from the published ones (42% of the absolute temperature; +162 K with its sign), or 120 K (23%; +40 K) if their carbon can become graphite, against 85 K for guessing their median. Many of the published ones are only upper bounds, and one is disputed. On the old cases, which are no test of the changes, it grew the metal in 19 of the 24 that did (RPBE in 4, and rev-vdW-DF2 in 2 if every adsorbate crowds every other), and wrongly in 3 of the 11 that didn't. It was off by 78 K (16%; +58 K) in 18 lowest reported temperatures of growth, against 47 K for guessing, and by 267 K (50%; +255 K) in 8 of decomposition, or 126 K (24%; +37 K) with graphite, against 86 K. Temperatures outside 50 to 650 °C count as those ends, and without graphite 9 of the 15 precursors didn't decompose below 650 °C. Most of the processes that grew the metal burn the ligands of Ru, Rh or Ir, and none confirms the model's growth from a chloride, or of a silicide or an aluminide.", "Against the tabulated enthalpies of 26 whole reactions of 12 precursors (halides, carbonyls and RuO₄), for each molecule of precursor, the mean absolute error was 1.57 eV (47% of the mean size) in rev-vdW-DF2, 1.59 (47%) in r²SCAN+rVV10, 1.94 (57%) in optB88-vdW and 1.76 (52%) in RPBE. Every one was too far uphill in every method, so the methods' spread doesn't show this error. VASP repeated three of them in all but RPBE, and was a further 0.05 to 0.36 eV uphill (2% to 13% of the error). In rev-vdW-DF2, 93 differences between them of over 0.3 eV (5.1 on average) were 15% off, and 95% had the right sign. So rev-vdW-DF2 missed our pass mark (0.5 eV and 15%). For 3 that burn two precursors' ligands, the mean absolute error was 5.53 eV (8.9% of the mean size) in rev-vdW-DF2, 4.46 (7.1%) in r²SCAN+rVV10, 5.67 (9.1%) in optB88-vdW and 4.88 (7.8%) in RPBE. So rev-vdW-DF2 missed our pass mark (the same).", "Against 15 barriers of small molecules on Ru, Rh, Ir and NiAl, derived from measurements (three are those of functionals that match molecular beams, one of them RPBE), the mean absolute error was 0.41 eV (46% of the mean size) in rev-vdW-DF2, 0.50 (55%) in r²SCAN+rVV10, 0.35 (39%) in optB88-vdW and 0.16 (18%) in RPBE. On average rev-vdW-DF2 put the 7 from the gas 0.56 eV (77%) too low, the 5 splittings on the surface 0.29 eV (31%) too low and the 3 recombinations 0.28 eV (22%) too high. In rev-vdW-DF2, 29 differences between them of over 0.2 eV (0.87 on average) were 58% off, and 86% had the right sign. So rev-vdW-DF2 missed our pass mark (0.2 eV and 25%, with differences under 50% off and 85% right in sign). RPBE met it. Trends between faces are barely tested. No measured case had a halogen, a precursor or a large ligand, or was on Mo or a silicide.", "Against 9 binding energies of H, O and small molecules on Ru, Rh and Ir, derived from measurements, the mean absolute error was 0.33 eV (29% of the mean size) in rev-vdW-DF2, 0.49 (43%) in r²SCAN+rVV10, 0.33 (29%) in optB88-vdW and 0.29 (25%) in RPBE. In rev-vdW-DF2, all of them were too strong. RPBE's error is mostly that of NH₃ and two alkanes, which it binds too weakly or not at all. In rev-vdW-DF2, 7 differences between them of over 0.2 eV (0.61 on average) were 25% off, and 100% had the right sign. So rev-vdW-DF2 missed our pass mark (0.2 eV and 25%, with differences under 50% off and 85% right in sign). Trends between faces are barely tested. No measured case had a halogen, a precursor or a large ligand, or was on Mo or a compound."], "this_network": {"fragments": 93, "steps": {"with a saddle": 137, "with no saddle on their lowest proposed path": 3, "with an estimated top": 3, "dropped, since a fragment of theirs falls apart by itself": 2}, "layers": 20}, "how_steps_are_given": "All are for the bare face, and count from reactants that lie apart, so crowding changes them. A rate is the constant times each reactant's coverage, and a landing's is for one site at its dose's pressure. The lists of fastest steps rank only scissions, chosen transfers and desorption, and not additions or most other reverse steps, which may be faster.", "cycle": {"simulation": "rev-vdW-DF2's at 300 °C", "outcome": "self-limited growth, off the film's composition, with solid Al2O3 favoured", "its last cycle's balance for each Ni atom, to two figures, without traces but with side reactions, which an endless supply of gas can make huge": "Ni(dmap)2(g) + 0.77 AlI3(g) + 0.062 H2(g) → 0.19 Ni5Al3(s) + 0.014 Ni3Al(s) + 0.18 Al(dmap)I2(g) + 0.66 Hdmap(g) + 1.2 CH3N(CH3)CH2C(CH3)O(g) + 0.66 I2(g) + 0.64 HI(g)", "doubt": "On a real face they may stay, or react in another way.", "route": "One closed route along that cycle's net flows, for one unit of Ni5Al3. Others run beside it, so its net reaction needn't be the balance. On balance this route takes up no H2.", "net": {"reaction": "5 Ni(dmap)2(g) + 3 AlI3(g) → Ni5Al3(s) + 5 Hdmap(g) + 5 CH3N(CH3)CH2C(CH3)O(g) + 9/2 I2(g)", "electronic energy, and free energy at 200, 300 and 400 °C with each gas at 1 bar, in eV": {"rev-vdW-DF2": [4.25, -2.66, -4.0, -5.33], "r²SCAN+rVV10": [6.37, -0.53, -1.88, -3.2], "optB88-vdW": [5.43, -1.48, -2.82, -4.15], "RPBE": [1.14, -5.76, -7.1, -8.43]}, "by_other_methods": {"about": "Enthalpy at 298 K, partly from measurement. The gases and the solid's free atoms are in each method, in Gaussians, with rev-vdW-DF2's vibrations. The atoms condense by their elements' measured enthalpies of sublimation (CRC Handbook, 2000), and a compound forms from its elements in rev-vdW-DF2. It has no spin–orbit coupling, whose lowering of a heavy atom would put deposition further downhill. No rate or simulation uses it. Against the tabulated enthalpies of 12 reductions of gaseous halides and oxides by H₂, the mean absolute error was 0.46 eV (20% of the mean size) in ωB97M-V, 0.55 (23%) in ωB97M(2) and 0.35 (15%) in CCSD(T). So ωB97M-V missed our pass mark (0.5 eV and 15%). On the 26 reactions by which the slabs' methods were checked, the mean absolute error was 0.72 eV (21% of the mean size) in ωB97M-V, 0.85 (25%) in ωB97M(2) and 0.32 (9.4%) in CCSD(T). On the 3 that burn ligands, the mean absolute error was 1.68 eV (2.7% of the mean size) in ωB97M-V, 1.68 (2.7%) in ωB97M(2) and 0.32 (2.1%) in CCSD(T) (on the 1 that gave a value). No scored case had Rh or Ir. The double hybrid ωB97M(2) can break down on Ni and Co complexes: it gives 4.0 eV for Ni(CO)4 → Ni + 4 CO, over twice CCSD(T)'s 1.9. No scored case had Co.", "enthalpy_at_25_°C_eV": {"CCSD(T)": 8.33, "ωB97M-V": 4.19, "ωB97M(2)": 9.35}}}, "doses": [{"dose": "Ni(dmap)2", "sum": "5/4 Ni5Al3(s) + 5 Ni(dmap)2(g) → 15/4 Ni3Al(s) + 5 Hdmap(g) + 5 CH3N(CH3)CH2C(CH3)O(g)", "steps": [{"step": "Ni(dmap)2(g) → Ni(dmap)2*", "times": "5", "rev-vdW-DF2": [-2.03, 0.0, 3.7, 3.7, 3.6], "r²SCAN+rVV10": [-2.5, 0.0, 3.7, 3.7, 3.6], "optB88-vdW": [-2.34, 0.0, 3.7, 3.7, 3.6], "RPBE": [-0.29, 0.0, 1.4, 1.1, 0.9]}, {"step": "Ni(dmap)2* + H* → Ni(dmap)* + Hdmap*", "times": "5", "note": "Its top isn't a converged saddle, but is held where a learned potential's was.", "rev-vdW-DF2": [-0.63, 0.47, 9.6, 10.4, 10.9], "r²SCAN+rVV10": [-0.05, 1.07, 3.1, 5.0, 6.4], "optB88-vdW": [-0.51, 0.57, 8.5, 9.4, 10.1], "RPBE": [-0.94, 0.54, 8.9, 9.8, 10.4], "log10_prefactor": 14.5}, {"step": "Ni(dmap)* → Ni* + dmap*", "times": "5", "rev-vdW-DF2": [0.48, 0.83, 4.9, 6.4, 7.4], "r²SCAN+rVV10": [0.64, 0.94, 3.7, 5.4, 6.6], "optB88-vdW": [0.46, 0.81, 5.1, 6.5, 7.5], "RPBE": [0.75, 0.94, 3.7, 5.4, 6.6], "bonds_at_the_saddle": "Ni–N 2.71 Å", "log10_prefactor": 13.7}, {"step": "Hdmap* → Hdmap(g)", "times": "5", "rev-vdW-DF2": [1.1, 1.1, 6.5, 8.4, 9.7], "r²SCAN+rVV10": [1.21, 1.21, 5.3, 7.4, 8.8], "optB88-vdW": [1.22, 1.22, 5.2, 7.3, 8.8], "RPBE": [0.12, 0.12, 13.0, 13.1, 13.1], "log10_prefactor": 18.0}, {"step": "dmap* → CH3N(CH3)CH2C(CH3)O* + H*", "times": "5", "rev-vdW-DF2": [0.56, 1.2, 1.7, 3.6, 5.0], "r²SCAN+rVV10": [0.49, 1.2, 1.7, 3.7, 5.1], "optB88-vdW": [0.65, 1.3, 0.6, 2.8, 4.3], "RPBE": [0.83, 1.3, 0.6, 2.8, 4.3], "bonds_at_the_saddle": "C–H 1.73 Å", "log10_prefactor": 14.2}, {"step": "CH3N(CH3)CH2C(CH3)O* → CH3N(CH3)CH2C(CH3)O(g)", "times": "5", "rev-vdW-DF2": [1.59, 1.59, 4.2, 7.0, 8.9], "r²SCAN+rVV10": [1.77, 1.77, 2.3, 5.4, 7.6], "optB88-vdW": [1.7, 1.7, 3.0, 6.0, 8.1], "RPBE": [-0.18, 0.0, 13.0, 13.1, 13.1], "log10_prefactor": 21.0}, {"step": "Ni* → Ni(s)", "times": "5", "reaction_energy_eV": {"rev-vdW-DF2": -0.96, "r²SCAN+rVV10": -1.2, "optB88-vdW": -0.92, "RPBE": -0.87}}, {"step": "3/4 Ni5Al3(s) → 5/4 Ni3Al(s) + Al*", "times": "3", "reaction_energy_eV": {"rev-vdW-DF2": 1.41, "r²SCAN+rVV10": 1.49, "optB88-vdW": 1.36, "RPBE": 1.52}}, {"step": "5/3 Ni(s) + Al* → 1/3 Ni5Al3(s)", "times": "3", "reaction_energy_eV": {"rev-vdW-DF2": -1.7, "r²SCAN+rVV10": -1.75, "optB88-vdW": -1.65, "RPBE": -1.79}}]}, {"dose": "AlI3", "sum": "15/4 Ni3Al(s) + 3 AlI3(g) → 9/4 Ni5Al3(s) + 9/2 I2(g)", "steps": [{"step": "AlI3(g) → AlI3*", "times": "3", "rev-vdW-DF2": [-2.06, 0.0, 4.6, 4.6, 4.5], "r²SCAN+rVV10": [-2.22, 0.0, 4.4, 4.6, 4.5], "optB88-vdW": [-2.06, 0.0, 4.6, 4.6, 4.5], "RPBE": [-0.83, 0.0, 4.6, 4.6, 4.5]}, {"step": "AlI3* → AlI2* + I*, with no saddle by assumption", "times": "3", "note": "Many starts of AlI3* fell apart as they relaxed on the learned potential PET-MAD, so the simulation lets it split and rejoin with no saddle, beside any path that has one. DFT didn't test that.", "reaction_energy_eV": {"rev-vdW-DF2": -0.26, "r²SCAN+rVV10": -0.41, "optB88-vdW": -0.18, "RPBE": -0.27}}, {"step": "AlI2* → AlI* + I*", "times": "3", "rev-vdW-DF2": [-0.11, 0.09, 11.2, 11.4, 11.5], "r²SCAN+rVV10": [-0.24, 0.07, 11.5, 11.6, 11.7], "optB88-vdW": [-0.03, 0.12, 10.9, 11.1, 11.3], "RPBE": [-0.08, 0.12, 11.0, 11.2, 11.3], "bonds_at_the_saddle": "Al–I 2.90 Å", "log10_prefactor": 12.2}, {"step": "AlI* → Al* + I*", "times": "3", "rev-vdW-DF2": [0.5, 0.65, 5.7, 6.9, 7.7], "r²SCAN+rVV10": [0.57, 0.8, 4.0, 5.5, 6.5], "optB88-vdW": [0.56, 0.68, 5.4, 6.6, 7.5], "RPBE": [0.87, 0.96, 2.3, 4.1, 5.3], "bonds_at_the_saddle": "Al–I 2.98 Å", "log10_prefactor": 12.6}, {"step": "5/4 Ni3Al(s) + Al* → 3/4 Ni5Al3(s)", "times": "3", "reaction_energy_eV": {"rev-vdW-DF2": -1.41, "r²SCAN+rVV10": -1.49, "optB88-vdW": -1.36, "RPBE": -1.52}}, {"step": "2 I* → I2(g)", "times": "9/2", "note": "No minimum was found for I2*, whose pieces stand for it.", "rev-vdW-DF2": [3.24, 3.24, -18.4, -12.6, -8.5], "r²SCAN+rVV10": [3.71, 3.71, -23.4, -16.7, -12.0], "optB88-vdW": [3.15, 3.15, -17.5, -11.8, -7.8], "RPBE": [2.29, 2.29, -8.3, -4.2, -1.3], "log10_prefactor": 15.9}]}]}, "competing_reactions": {"fastest_steps_of_each_reactant_and_ligand": {"Ni(dmap)2*": [{"step": "Ni(dmap)2* + H* → Ni(dmap)* + Hdmap*", "values": "as above"}, {"step": "Ni(dmap)2* → Ni(dmap)* + dmap*", "note": "Its top is the highest of several saddles.", "rev-vdW-DF2": [-1.38, 4.5, 5.8, 6.8], "r²SCAN+rVV10": [-0.97, 1.1, 0.6, 2.6, 4.0], "optB88-vdW": [-1.29, 0.79, 3.9, 5.3, 6.3], "RPBE": [-1.08, 0.78, 4.0, 5.4, 6.5], "bonds_at_the_saddle": "Ni–O 1.93 Å", "log10_prefactor": 12.3}, {"step": "Ni(dmap)2* → Ni(CH3N(CH3)CH2C(CH3)O)(dmap)* + H*", "rev-vdW-DF2": [-0.59, 1.31, 0.3, 2.4, 4.0], "r²SCAN+rVV10": [-0.41, 1.27, 0.7, 2.8, 4.3], "optB88-vdW": [-0.4, 1.44, -1.0, 1.4, 3.1], "RPBE": [0.15, 1.71, -3.9, -1.0, 1.0], "bonds_at_the_saddle": "C–H 1.67 Å", "log10_prefactor": 14.0}, {"step": "Ni(dmap)2* → Ni(dmap)2(g)", "rev-vdW-DF2": [2.03, 2.03, -3.2, 0.3, 2.8], "r²SCAN+rVV10": [2.5, 2.5, -8.2, -3.8, -0.7], "optB88-vdW": [2.34, 2.34, -6.5, -2.4, 0.5], "RPBE": [0.29, 0.29, 13.0, 13.1, 13.1], "log10_prefactor": 18.2}], "AlI3*": [{"step": "AlI3* → AlI2* + I*", "rev-vdW-DF2": [-0.26, 0.0, 13.0, 13.1, 13.1], "r²SCAN+rVV10": [-0.41, 0.0, 13.0, 13.1, 13.1], "optB88-vdW": [-0.18, 0.0, 12.9, 12.8, 12.7], "RPBE": [-0.27, 0.0, 13.0, 13.1, 13.0], "bonds_at_the_saddle": "Al–I 4.35 Å", "log10_prefactor": 13.1}, {"step": "AlI3* → AlI3(g)", "rev-vdW-DF2": [2.06, 2.06, -4.2, -0.6, 1.9], "r²SCAN+rVV10": [2.22, 2.22, -5.9, -2.0, 0.7], "optB88-vdW": [2.06, 2.06, -4.2, -0.6, 1.9], "RPBE": [0.83, 0.83, 8.9, 10.2, 11.1], "log10_prefactor": 17.5}], "H2*": [{"step": "H2* → H2(g)", "rev-vdW-DF2": [0.04, 0.04, 11.8, 11.7, 11.6], "r²SCAN+rVV10": [0.04, 0.04, 11.8, 11.7, 11.6], "optB88-vdW": [0.05, 0.05, 11.6, 11.6, 11.5], "RPBE": [-0.01, 0.0, 12.3, 12.1, 11.9], "log10_prefactor": 12.0}, {"step": "H2* → 2 H*", "note": "Its top is the highest of several saddles.", "rev-vdW-DF2": [-0.57, 0.21, 8.8, 9.0, 9.2], "r²SCAN+rVV10": [-0.86, 0.01, 10.9, 10.8, 10.7], "optB88-vdW": [-0.44, 0.33, 7.5, 8.0, 8.3], "RPBE": [-0.36, 0.38, 6.9, 7.5, 7.9], "bonds_at_the_saddle": "H–H 1.26 Å", "log10_prefactor": 10.9}], "dmap*": [{"step": "dmap* → CH3N(CH3)CH2C(CH3)O* + H*", "values": "as above"}]}, "the_precursor_alone": {"about": "One dose and purge of the precursor on the clean face at 400 °C, in rev-vdW-DF2's simulation.", "gases_given_off_less_taken_up_per_nm2": {"CH3N(CH3)CH2C(CH3)O(g)": 17000, "Ni(dmap)2(g)": -16000, "Hdmap(g)": 15000, "H2(g)": 1200, "C2H2(g)": 1.8}, "left_on_each_nm2": {"O*": 7.7, "C2*": 0.39}, "one_of_its_routes": "Ni(dmap)2(g) → Ni(s) + Hdmap(g) + CH3N(CH3)CH2C(CH3)O(g)", "steps": [{"step": "Ni(dmap)2(g) → Ni(dmap)2*", "values": "as above"}, {"step": "Ni(dmap)2* + H* → Ni(dmap)* + Hdmap*", "values": "as above"}, {"step": "Ni(dmap)* → Ni* + dmap*", "values": "as above"}, {"step": "Hdmap* → Hdmap(g)", "values": "as above"}, {"step": "dmap* → CH3N(CH3)CH2C(CH3)O* + H*", "values": "as above"}, {"step": "CH3N(CH3)CH2C(CH3)O* → CH3N(CH3)CH2C(CH3)O(g)", "values": "as above"}, {"step": "Ni* → Ni(s)", "values": "as above"}]}, "by_thermodynamics": {"Ni(dmap)2": {"reaction": "59/6 NiAl(s) + Ni(dmap)2(g) → 13/6 Ni5Al3(s) + 2/3 Al2O3(s) + 2 AlN(s) + 4 C(s) + 6 CH4(g)", "electronic energy, and free energy at 200, 300 and 400 °C with each gas at 1 bar, in eV": {"rev-vdW-DF2": [-13.18, -16.65, -17.25, -17.84], "r²SCAN+rVV10": [-13.57, -17.03, -17.64, -18.23], "optB88-vdW": [-14.14, -17.61, -18.21, -18.8], "RPBE": [-12.12, -15.58, -16.19, -16.78]}}, "AlI3": "none", "H2": "none"}, "decomposition_in_the_gas": {"method": "Single points in Gaussian bases in our DFT code, on PBE0-D3(BJ) structures, for the single steps that a search with the learned potential OrbMol-v2 found likeliest. Saddles have transition-state theory's rates, and bonds that break without one a ceiling, from rejoining at every collision. The rates are for 10 Pa of the vapour in 100 Pa of N2, and are forward ones alone, so less is lost where the products rejoin. Surfaces, chains and routes of several steps aren't counted, and can be far faster. Against 5 measured rates of silanes' and aluminium alkyls' eliminations at high pressure, the rates were off by a mean factor of 18.1 in ωB97M-V, 19.8 in PBE0-D3(BJ) and 86.0 in r²SCAN-D4. As free-energy barriers, in ωB97M-V, 8 differences between them of over 0.2 eV (0.68 on average) were 29% off, and 100% had the right sign. So ωB97M-V missed our pass mark (tenfold, with differences under 50% off and 85% right in sign). No transition metal's rate was checked, nor the slowing at low pressure. These rates aren't in the simulation.", "Ni(dmap)2": {"fastest_at_400_°C": "Ni(dmap)2 → NiH(dmap) + CH3N(CH3)CH2C(CH3)O", "doubts": ["Some of these results are doubtful; see the notes after them."], "log10 of the calculated channels' forward rate per second at 200, 300 and 400 °C": {"ωB97M-V": [-4.7, -1.4, 0.9], "PBE0-D3(BJ)": [-3.3, -0.3, 1.9], "r²SCAN-D4": [-3.3, 0.2, 2.5], "ωB97M(2)": [-8.7, -3.2, 0.1], "CCSD(T)": [-6.8, -1.6, 0.8]}, "notes_on_the_results": {"doubts": ["The total lacks Ni(dmap)2 → Ni(dmap)(CH3) + CH3N(CH3)CH2CHO, which has no rate but may be faster.", "The fastest channel, Ni(dmap)2 → NiH(dmap) + CH3N(CH3)CH2C(CH3)O, needs a change of spin, so its real rate may be lower by many powers of ten.", "ωB97M-V's energy of Ni(dmap)2 → NiH(dmap) + CH3N(CH3)CH2C(CH3)O is 44 kJ/mol below CCSD(T)'s 293 (both electronic), so the main value is unsure.", "The energy of Ni(dmap)2 → NiH(dmap) + CH3N(CH3)CH2C(CH3)O by ωB97M(2) lies 49 kJ/mol outside the other functionals' 243 to 262 (all electronic). Either side may be wrong."]}}, "AlI3": {"fastest_at_400_°C": "AlI3 → AlI2 + I", "log10 of a ceiling on the calculated channels' forward rate per second at 200, 300 and 400 °C": {"ωB97M-V": [-21.0, -15.3, -11.3], "PBE0-D3(BJ)": [-20.9, -15.2, -11.2], "r²SCAN-D4": [-20.4, -14.8, -10.9], "ωB97M(2)": [-22.0, -16.1, -12.0], "CCSD(T)": [-21.9, -16.1, -12.0]}, "notes_on_the_results": {"doubts": ["The splitting of Al2I6 isn't counted as decomposition. In ωB97M-V, 14.1% of the formula units in 10 Pa are single AlI3 at 100 °C, and 100% at 400 °C. The total lacks their reactions with each other, and the oligomers' own channels."]}}, "H2": {"fastest_at_400_°C": "H2 → 2 H", "log10 of a ceiling on the calculated channels' forward rate per second at 200, 300 and 400 °C": {"ωB97M-V": [-39.8, -31.6, -25.8], "PBE0-D3(BJ)": [-38.0, -30.1, -24.5], "r²SCAN-D4": [-39.4, -31.3, -25.6], "ωB97M(2)": [-39.8, -31.6, -25.8], "CCSD(T)": [-40.2, -31.9, -26.1]}}}}, "simulated_growth": {"about": "Simulated every 25 °C. Growth is the metal's atoms a nm² in the last cycle, and counts from 0.15. It's unlimited, as in chemical vapour deposition, if it's over 30 or if a dose of the precursor by itself still deposits over a quarter as much after 200 to 1,900 s of it, on the shared steps, which lack any traps or routes that this cycle's add. That deposit may then still be changing, by tenfold or more. What one reactant deposits otherwise is named at about that share, and etching is a net loss of the metal. Such rates assume an endless supply of gas. Self-limited growth needn't be saturated, since the cycle may clear the residues that stop a reactant by itself. A window is where growth is self-limited, the metal's share of the deposit is within 9 at.% of the film's, the precursor doesn't go on depositing with its residues, and no foreign solid is named. One is named only if it's favoured at the end of every dose (in unlimited growth, of the precursor's), among the elements and the incomplete set of compounds, nearly all binary, that were calculated. The face also has to hold over one atom a nm² of each of its foreign elements, even if only in whole ligands, so a solid may be favoured within a window too. Of several, the one that gains most for each of its atoms is named, though another may be more stable. Where the cycles swing, and no solid passes that test in all of them, one that passes it in over half of them is named. Wherever growth passed those tests as self-limited, up to five cycles were also run with the precursor's dose 100 times as long, and likewise with that of any co-reactant with Al or Zn. The precursor's part of a deposit is its metal, and that co-reactant's is all the rest. Unless that part was then under 4.5 atoms a nm², or under 7.5 times the usual growth, whole runs followed with the dose 10 and 100 times as long, and one that swings gives its mean. A rise from one length to the next is steep if each usual dose's length adds over 0.15 atoms a nm², and over a quarter of the usual growth. Growth doesn't count as self-limited where that part passes 45 atoms a nm² (80 for the precursor on a metal, with a co-reactant of Si or B, or with one of Al or Zn where the precursor alone deposits under 0.15) with or after a steep rise, even if it then levels off. Where the hundredfold dose gave under 45, but over 13.5 and over 22.5 times the usual growth, a dose 1,000 times as long was run too, which counts only if its own rise is steep. All those runs start from the clean face, which a longer dose can poison sooner, so a rise can be missed. The amounts are given up to 400 °C, and not for the further runs. All four functionals put every checked deposition from a halide, a carbonyl or RuO4 too far uphill, by about half of its enthalpy's mean size, so a lack of growth, or etching, may be false even where they agree.", "doubt": "Any metal from the precursor by itself grows at this compound face's rates, though it would soon cover the face, so such growth may be false. The precursor's carbon has no sink in the model's main runs, so any that stays shuts the face, and limits the growth by assumption. A lack of deposition by the precursor alone, or a window's upper end, is therefore no sign that it's stable. In the other limit, if its carbon can also become graphite with no barrier, which may be too easy, the precursor alone first goes on depositing at 75 °C in rev-vdW-DF2. Only bare C atoms and chains become graphite, so any other fragments can jam the face, and delay that by over 100 K. Only thresholds tell the two apart, so it may still rise in step with the dose. In rev-vdW-DF2 at 325 to 400 °C a dose converts or removes nearly all of the main solid in the one layer within reach, so with a deeper reach it might go on. Near or below the simulated amounts of O*, DFT's layers rebuild the face or react, so their saturation is unsure, and a real face may go on reacting.", "rev-vdW-DF2": {"outcomes": {"50 to 75 °C": "self-limited growth, off the film's composition, with solid Al2O3 favoured", "100 °C": "no growth of NiAl, with solid Al2O3 favoured", "125 °C": "unlimited growth, off the film's composition, with solid C favoured", "150 to 225 °C": "unlimited growth, off the film's composition, with solid Al2O3 favoured", "250 to 300 °C": "self-limited growth, off the film's composition, with solid Al2O3 favoured", "325 to 375 °C": "self-limited growth, off the film's composition, with solid Al2O3 favoured; a dose converts or removes nearly all of the main solid within reach, so the amounts may depend on that assumed depth", "400 to 425 °C": "self-limited growth, with solid Al2O3 favoured; a dose converts or removes nearly all of the main solid within reach, so the amounts may depend on that assumed depth", "500 to 625 °C": "unlimited growth, with solid Al2O3 favoured; a dose converts or removes nearly all of the main solid within reach, so the amounts may depend on that assumed depth"}, "°C": [100, 150, 200, 250, 350, 400], "Ni in a cycle": [0.058], "Al in a cycle": [0, 0.0053, 0.049, 0.65], "atoms a nm² in a cycle with longer doses of Ni(dmap)2": {"75 °C": {"times as long": [1, 10, 100]}, "250 °C, where a longer dose's amounts are still changing": {"times as long": [1, 10, 100], "Al": [0.65, 0.65, 0.65]}, "300 °C": {"times as long": [1, 10, 100], "Ni": [3.2], "Al": [1.8]}, "325 °C": {"times as long": [1, 10, 100], "Ni": [6.6]}}, "atoms a nm² in a cycle with longer doses of AlI3": {"300 °C, where a longer dose's amounts are still changing": {"times as long": [1, 10, 100], "Ni": [2.7]}, "325 °C": {"times as long": [1, 10, 100], "Ni": [4.0, 4.2], "Al": [3.4, 4.0]}, "350 °C": {"times as long": [1, 10, 100], "Ni": [6.1, 6.1], "Al": [5.8, 5.8]}, "375 °C": {"times as long": [1, 10, 100], "Ni": [8.5, 8.5]}, "400 °C": {"times as long": [1, 10, 100]}}, "still_changing_in_the_last_cycle": "100 to 300 °C", "earlier_cycles_that_did_grow_where_the_last_doesn't,_if_ten_or_more": {"100 °C": 10}, "C left in broken ligands by its first dose": [0, 4.1, 3.5]}, "r²SCAN+rVV10": {"°C": [100, 150, 200, 250, 350, 400], "Al in a cycle": [0, 0, 0, 0.026, 0.28], "Ni from the precursor alone, with no sink for its carbon": [0, 0, 0], "atoms a nm² in a cycle with longer doses of Ni(dmap)2": {"200 °C, where a longer dose's amounts are still changing": {"times as long": [1, 10, 100, 1000], "Ni": [140]}, "225 °C, where a longer dose's amounts are still changing": {"times as long": [1, 10, 100, 1000], "Ni": [5.2, 17], "Al": [0.0091, 0.0091, 0.0091, 0.0092]}, "250 °C, where a longer dose's amounts are still changing": {"times as long": [1, 10, 100], "Ni": [4.2, 1.8], "Al": [0.026, 0.026, 0.026]}, "275 °C, where a longer dose's amounts are still changing": {"times as long": [1, 10, 100], "Al": [0.088, 0.088, 0.088]}, "300 °C, where a longer dose's amounts are still changing": {"times as long": [1, 10, 100], "Ni": [2.0], "Al": [0.28, 0.28, 0.29]}, "325 °C": {"times as long": [1, 10, 100], "Ni": [3.2], "Al": [0.66, 0.85]}, "350 °C": {"times as long": [1, 10, 100], "Ni": [4.9]}, "375 °C": {"times as long": [1, 10, 100], "Ni": [7.1]}, "400 °C": {"times as long": [1, 10, 100], "Ni": [6.0, 9.4]}}, "atoms a nm² in a cycle with longer doses of AlI3": {"300 °C, where a longer dose's amounts are still changing": {"times as long": [1, 10, 100], "Al": [0.28, 0.61]}, "325 °C, where a longer dose's amounts are still changing": {"times as long": [1, 10, 100], "Al": [0.98]}, "350 °C": {"times as long": [1, 10, 100], "Al": [2.0]}, "375 °C": {"times as long": [1, 10, 100], "Ni": [3.4, 3.4], "Al": [3.2]}, "400 °C": {"times as long": [1, 10, 100], "Ni": [5.0, 5.0], "Al": [5.0]}}, "still_changing_in_the_last_cycle": "75, 150 and 200 to 325 °C", "earlier_cycles_that_did_grow_where_the_last_doesn't,_if_ten_or_more": {"150 °C": 19, "175 °C": 31}, "C left in broken ligands by its first dose": [0.0052, 9.4], "at_175_°C_where_the_cycles_give_no_growth": {"most_limiting_step": "Ni(dmap)2* → Ni(CH3N(CH3)CH2C(CH3)O)(dmap)* + H*, in the dose and purge of Ni(dmap)2. Its barrier on the bare face is 1.27 eV. Made ten times faster both ways, it raises the growth a few cycles later from 0.051 to 0.23, the most of 26 tried that pile up no residue. Over the last 20 of 200 more cycles the mean growth is 0.21 with that haste, and 0.046 without."}}, "optB88-vdW": {"°C": [100, 150, 200, 250, 350, 400], "Ni in a cycle": [0.43], "Al in a cycle": [0, 0, 0.038, 0.49, 3.4], "atoms a nm² in a cycle with longer doses of Ni(dmap)2": {"100 °C": {"times as long": [1, 10, 100], "Ni": [0.43, 5.4]}, "300 °C, where a longer dose's amounts are still changing": {"times as long": [1, 10, 100], "Ni": [20, 26], "Al": [3.4, 3.4, 3.4]}, "325 °C, where a longer dose's amounts are still changing": {"times as long": [1, 10, 100], "Ni": [18], "Al": [4.1, 6.1]}, "350 °C, where a longer dose's amounts are still changing": {"times as long": [1, 10, 100], "Ni": [8.8, 14], "Al": [3.4]}, "375 °C, where a longer dose's amounts are still changing": {"times as long": [1, 10, 100], "Al": [3.5]}, "400 °C, where a longer dose's amounts are still changing": {"times as long": [1, 10, 100], "Ni": [6.1, 10], "Al": [5.9]}}, "atoms a nm² in a cycle with longer doses of AlI3": {"300 °C, where a longer dose's amounts are still changing": {"times as long": [1, 10, 100], "Ni": [24], "Al": [3.4, 9.8, 15]}, "325 °C, where a longer dose's amounts are still changing": {"times as long": [1, 10, 100], "Al": [6.1, 8.2]}, "350 °C, where a longer dose's amounts are still changing": {"times as long": [1, 10, 100], "Al": [4.0]}, "375 °C, where a longer dose's amounts are still changing": {"times as long": [1, 10, 100], "Ni": [4.7, 4.9], "Al": [3.4]}}, "still_changing_in_the_last_cycle": "275 to 450 °C", "C left in broken ligands by its first dose": [0, 0.87, 5.7], "at_75_°C_where_the_cycles_give_no_growth": {"left_on_each_nm2": {"dmap*": 4.1}, "most_limiting_step": "dmap* + H* → Hdmap*, in the dose and purge of H2. Its barrier on the bare face is 1.11 eV. Made ten times faster both ways, it raises the growth a few cycles later from 0.068 to 0.27, the most of 13 tried that pile up no residue. Over the last 20 of 200 more cycles the mean growth is 0.29 with that haste, and 0.068 without."}}, "RPBE": {"outcomes": {"50 to 450 °C": "no growth of NiAl", "475 to 525 °C": "etching", "550 to 650 °C": "etching; a dose converts or removes nearly all of the main solid within reach, so the amounts may depend on that assumed depth"}, "°C": [100, 150, 200, 250, 350, 400], "Ni in a cycle": [0, 0, 0, 0, 0, 0, 0], "Al in a cycle": [0, 0, 0, 0, 0, 0, 0], "Ni from the precursor alone, with no sink for its carbon": [0, 0, 0, 0, 0, 0, 0], "Ni from the precursor alone, if its residues can form solids, and its carbon graphite, with no barrier": [0, 0, 0, 0, 0, 0, 0], "C left in broken ligands by its first dose": [0, 0, 0, 0, 0, 0, 0], "at_400_°C_where_the_cycles_give_no_growth": {"left_on_each_nm2": {"Ni*": 0.072}}}, "rev-vdW-DF2, if a metal atom can join or leave the film with one halogen, as at a kink": {"50 to 75 °C": "self-limited growth, off the film's composition, with solid Al2O3 favoured", "100 °C": "no growth of NiAl, with solid Al2O3 favoured", "125 °C": "unlimited growth, off the film's composition, with solid C favoured", "150 to 225 °C": "unlimited growth, off the film's composition, with solid Al2O3 favoured", "250 to 300 °C": "self-limited growth, off the film's composition, with solid Al2O3 favoured", "325 to 375 °C": "self-limited growth, off the film's composition, with solid Al2O3 favoured; a dose converts or removes nearly all of the main solid within reach, so the amounts may depend on that assumed depth", "400 to 425 °C": "self-limited growth, with solid Al2O3 favoured; a dose converts or removes nearly all of the main solid within reach, so the amounts may depend on that assumed depth", "475 °C": "unlimited growth, with solid C favoured; a dose converts or removes nearly all of the main solid within reach, so the amounts may depend on that assumed depth", "500 to 625 °C": "unlimited growth, with solid Al2O3 favoured; a dose converts or removes nearly all of the main solid within reach, so the amounts may depend on that assumed depth"}}, "one_simulated_cycle": {"about": "Only the largest amounts are given.", "doses": [{"dose": "Ni(dmap)2", "gases_given_off_less_taken_up": {"H2(g)": 0.67, "Al(dmap)I2(g)": 0.35}, "left_after_its_purge": {"I*": 3.4}, "change_in_solids": {"Ni5Al3(s)": -0.99}}, {"dose": "AlI3", "gases_given_off_less_taken_up": {"AlI3(g)": -2.0}, "left_after_its_purge": {"I*": 6.0}, "change_in_solids": {"NiAl(s)": 0.034}}, {"dose": "H2", "gases_given_off_less_taken_up": {"H2(g)": -0.83}, "left_after_its_purge": {"I*": 4.2}, "change_in_solids": {"Ni3Al(s)": 0.027}}]}, "simulated_window_up_to_400_°C": {"rev-vdW-DF2": "none", "r²SCAN+rVV10": "none", "optB88-vdW": "none", "RPBE": "none", "agreement": "No functional has one.", "rev-vdW-DF2, if every adsorbate crowds every other": "none", "rev-vdW-DF2, if a metal atom can join or leave the film with one halogen, as at a kink": "none", "self-limited growth, without the window's other conditions": {"rev-vdW-DF2": "50 to 75 and 250 to 400 °C", "r²SCAN+rVV10": "200 to 400 °C", "optB88-vdW": "100 and 300 to 400 °C", "RPBE": "none"}}}